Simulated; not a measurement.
{"formula": "Pd4PtBi2", "space_group": "C2/m", "property": "Bader charges", "method": {"name": "r²SCAN, with Bader's analysis of the density", "program": "our DFT code", "known_error": "In our tests on over 100 crystals, our DFT code's and VASP's mean charges of an element differed by 0.01 e in the median, and by about 0.3 e at most, in perchlorates, where our DFT code's match a calculation with all the electrons."}, "notes": ["Sites are numbered by element in the order of the structure's list, and are given only where an element's atoms differ by 0.05 e or more.", "A Bader charge is not an oxidation state: in a salt it's usually smaller, and in an alloy it also counts how the atoms share the space.", "Our own script averages the atoms' charges, and gives any maximum of the density on a bond between two like atoms of a non-metal or metalloid to those atoms.", "Electrons between the atoms, as in an electride, count as an atom's unless the density has a maximum there.", "The values leave out spin–orbit coupling."], "structure": {"cell": {"a": 9.307, "b": 3.959, "c": 8.006, "beta": 116.46}, "sites": [["Pd", "4i", 0.2422, 0, 0.8683], ["Pd", "4i", 0.2533, 0, 0.3768], ["Pt", "2a", 0, 0, 0], ["Bi", "4i", 0.4975, 0, 0.7371]], "relaxed_in": "r²SCAN", "starting_structure": "a calculated one from the Alexandria database"}, "values": {"mean_charges_e": {"Pd": -0.19, "Pt": -0.56, "Bi": 0.66}, "charges_of_unlike_sites_e": {"Pd1": -0.15, "Pd2": -0.24}, "mean_basin_volumes_Å3": {"Pd": 17.8, "Pt": 18.9, "Bi": 20.9}}, "ground_state": {"method": "r²SCAN", "program": "our DFT code", "energy_above_hull_meV_per_atom": 56, "magnetic_order": "none"}, "run_times": {"this_property": ["Our DFT code, r²SCAN single point with Bader charges (7 atoms, 756 k-points): 12 s on 16 vCPUs (AMD EPYC)."]}}